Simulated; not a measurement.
{"formula": "BaAcGa3O7", "space_group": "Cmm2", "property": "relaxed structure and formation energy", "method": {"name": "r²SCAN", "program": "dft", "known_error": "On oxides and halides in our tests, it missed measured formation enthalpies by 0.07 eV per atom and volumes by 1% on average."}, "notes": ["A learned potential took the relaxation's first steps, and DFT finished it. No distortion of lower symmetry was looked for, except any that an order of spins or orbitals brings, so the crystal may be unstable against one.", "The values with spin–orbit coupling rest on a further run, with no atom moved. All the others leave it out.", "The hull is built from a list of measured and predicted phases of these elements, in the same method. Most of those were relaxed by a learned potential and then loosely by DFT, which in a few left the potential's cell as it was.", "A label such as Ga1 counts that element's sites, in the structure's order.", "The formation energy is relative to bcc Ba, α-Ga, fcc Ac and O₂ molecules.", "Our list of phases has no other structure of this formula, so none was compared.", "Actinium has no stable isotope, so this crystal is radioactive.", "The gap in r²SCAN is typically 20 to 30% too narrow, by our tests."], "values": {"formation_energy_eV_per_atom": -2.681, "energy_above_hull_meV_per_atom": 0, "cohesive_energy_eV_per_atom": 5.51, "band_gap_eV": 3.81, "gap_is_direct": false, "least_direct_gap_eV": 3.84, "density_g_per_cm3": 6.12, "volume_Å3_per_atom": 15.49, "magnetic_order": "none", "formation_energy_with_spin_orbit_eV_per_atom": -2.68, "band_gap_with_spin_orbit_eV": 3.79, "least_direct_gap_with_spin_orbit_eV": 3.79, "dimensions_of_bonding": 3, "is_polar": true, "nearest_neighbours_Å": {"Ga–O": 1.8, "Ac–O": 2.45, "Ba–O": 2.69}, "neighbours": {"Ba": "8 O at 2.69 to 3.05 Å", "Ga1, Ga2 and Ga3": "4 O at 1.80 to 1.88 Å [GaO₄, with angles of 97 to 119°]", "Ac": "8 O (6 at 2.45 to 2.65 and 2 at 2.98 Å)", "O1": "2 Ga at 1.82 Å (135° apart) and 2 Ba at 2.69 Å", "O2": "2 Ga at 1.86 Å (124° apart) and 2 Ac at 2.58 Å", "O3": "1 Ga at 1.80 Å, 1 Ac at 2.45 Å and 2 Ba at 2.80 Å", "O4": "1 Ga at 1.81 Å, 2 Ac at 2.65 Å and 1 Ba at 2.69 Å", "O5": "2 Ga at 1.85 and 1.86 Å (118° apart), 1 Ba at 2.73 Å and 1 Ac at 2.98 Å", "O6": "2 Ga at 1.86 and 1.88 Å (115° apart), 1 Ac at 2.60 Å and 1 Ba at 3.05 Å"}, "shortest_distances_of_other_pairs_Å": {"Ga–Ga": 3.16, "Ga–Ac": 3.37, "Ba–Ga": 3.42, "Ba–Ba": 3.77, "Ac–Ac": 3.82}, "lowest_mixture_of_other_formulas": [{"formula": "BaGa2O4", "space_group": "Cmc2_1", "share_of_atoms": 0.583, "formation_energy_eV_per_atom": -2.454, "structure_is_by_analogy": true}, {"formula": "AcGaO3", "space_group": "Pm-3m", "share_of_atoms": 0.417, "formation_energy_eV_per_atom": -2.963, "structure_is_from": "the Materials Project"}], "energy_above_that_mixture_meV_per_atom": -16}, "structure": {"cell": {"a": 11.652, "b": 11.628, "c": 5.487}, "sites": [["Ba", "4e", 0, 0.1622, 0], ["Ga", "4c", 0.25, 0.25, 0.4957], ["Ga", "4d", 0.1445, 0, 0.524], ["Ga", "4e", 0, 0.3591, 0.462], ["Ac", "4d", 0.3362, 0, 0.9847], ["O", "2a", 0, 0, 0.6516], ["O", "2b", 0, 0.5, 0.3023], ["O", "4d", 0.1514, 0, 0.197], ["O", "4e", 0, 0.371, 0.7908], ["O", "8f", 0.1277, 0.2967, 0.3058], ["O", "8f", 0.2131, 0.124, 0.6886]], "relaxed_in": "r²SCAN", "before_relaxation": {"source": "a guess, made by putting other elements into another crystal's structure, and relaxing or resizing it with learned potentials", "space_group": "Cmm2", "cell": {"a": 11.62, "b": 11.633, "c": 5.471}, "sites": [["Ba", "4e", 0, 0.1628, 0], ["Ga", "4c", 0.25, 0.25, 0.4974], ["Ga", "4d", 0.1449, 0, 0.5263], ["Ga", "4e", 0, 0.3587, 0.4642], ["Ac", "4d", 0.3357, 0, 0.9887], ["O", "2a", 0, 0, 0.6559], ["O", "2b", 0, 0.5, 0.3042], ["O", "4d", 0.1521, 0, 0.1978], ["O", "4e", 0, 0.3715, 0.7941], ["O", "8f", 0.1279, 0.2968, 0.3054], ["O", "8f", 0.2148, 0.1236, 0.6913]]}}, "notes_on_the_results": {"notes": ["Through its 8 O, Ba shares a face with 1 Ba, edges with 3 Ga and 4 Ac, and corners with 7 Ga. Through its 4 O, Ga1 shares corners with 4 Ba, 4 Ga (Ga–O–Ga 115 to 118°) and 4 Ac. Through its 4 O, Ga2 shares edges with 2 Ba and 1 Ac, and corners with 2 Ba, 3 Ga (Ga–O–Ga 115 to 135°) and 1 Ac. Through its 4 O, Ga3 shares edges with 1 Ba and 2 Ac, and corners with 1 Ba, 3 Ga (Ga–O–Ga 118 to 124°) and 2 Ac. Through its 8 O, Ac shares a face with 1 Ac, edges with 4 Ba and 3 Ga, and corners with 7 Ga.", "The relaxed crystal is itself among the listed phases, one built by analogy with a form of SrPrGa₃O₇.", "No moments survive from a start with parallel spins.", "The band gap is indirect, from the zone-boundary point k = (0.5, 0.5, 0) to Γ. The least direct gap lies at Γ. Here k is in the reciprocal axes of the conventional cell."]}, "run_times": {"relaxation_and_ground_state": ["The learned potential PET-MAD, first guess at the structure, which DFT may not use (24 atoms): 13 s on 4 vCPUs (AMD EPYC).", "r²SCAN single point, 2 runs (24 atoms): 29 s (16 k-points) and 2.5 min (24 k-points, spin-polarised) on 4 vCPUs (Intel Xeon).", "r²SCAN single point (24 atoms, 128 k-points): 59 s on 16 vCPUs (Intel Xeon).", "r²SCAN relaxation (24 atoms, 24 k-points, 7 steps): 36 s on 16 vCPUs (AMD EPYC).", "r²SCAN single point with band energies (24 atoms, 24 k-points, bands at 45 k-points): 43 s on 16 vCPUs (Intel Xeon).", "r²SCAN single point with band energies (24 atoms, 24 k-points, bands at 19 k-points): 71 s on 4 vCPUs (Intel Xeon).", "r²SCAN+SOC single point with band energies (24 atoms, 16 k-points, bands at 12 k-points): 2.2 min on 16 vCPUs (Intel Xeon).", "Together these used 90 vCPU-minutes."]}}